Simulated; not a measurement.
{"formula": "KSiH3", "space_group": "Pnma", "property": "dielectric response", "method": {"name": "r²SCAN perturbation theory, at 0 K", "program": "dft", "known_error": "In our tests against measurements, in r²SCAN, electronic permittivities of main-group and closed-shell compounds were typically 4% too high (65 crystals), and static ones under 20 were 4% off (85, mostly measured at room temperature)."}, "notes": ["The indices and the reflectance, at normal incidence, hold well below the gap and above the vibrations, and the polarisability is by Clausius and Mossotti's relation. A single permittivity is a mean over directions, and the single index and the reflectance follow from the mean electronic permittivity. The principal indices are listed lowest first, and the birefringence is their spread.", "Tensors have x along a and y in the plane of a and b, and a Born tensor is that of the atom at its site's listed position, with a row for each direction of the field. An element's sites are numbered in the structure's order.", "The listed frequencies are harmonic, at Γ and transverse, with each degenerate set given once. Stability away from Γ wasn't calculated.", "The remaining notes are on the crystal's structure and ground state.", "The gap in r²SCAN is typically 20 to 30% too narrow, by our tests."], "values": {"static_permittivity": 6.66, "electronic_permittivity": 3.63, "ionic_permittivity": 3.03, "refractive_index": 1.9, "principal_refractive_indices": [1.853, 1.889, 1.969], "birefringence": 0.116, "reflectance_below_the_gap": 0.097, "electronic_polarisability_Å3_per_formula_unit": 8.91, "static_permittivity_tensor": [[6.66, 0, 0], [0, 7.25, 0], [0, 0, 6.06]], "electronic_permittivity_tensor": [[3.44, 0, 0], [0, 3.88, 0], [0, 0, 3.57]], "born_charges_e": [{"site": "K", "mean": 1.18, "tensor": [[1.22, 0, -0.15], [0, 1.22, 0], [-0.21, 0, 1.09]]}, {"site": "Si", "mean": 0.45, "tensor": [[0.22, 0, 0.19], [0, 0.56, 0], [0.06, 0, 0.58]]}, {"site": "H1", "mean": -0.5, "tensor": [[-0.82, 0, -0.29], [0, -0.4, 0], [-0.02, 0, -0.26]]}, {"site": "H2", "mean": -0.57, "tensor": [[-0.31, 0.1, -0.22], [-0.04, -0.69, 0.6], [-0.04, 0.26, -0.7]]}], "infrared_active_frequencies_cm-1": [79, 102, 125, 131, 135, 141, 147, 344, 382, 431, 482, 919, 928, 978, 987, 999, 1866, 1893, 1895, 1954, 2000], "permittivity_that_each_adds": [0.06, 0.07, 0.87, 0.98, 0.23, 0.03, 0.39, 0.03, 0.0, 0.0, 0.0, 0.08, 0.01, 0.06, 0.03, 0.01, 0.09, 0.02, 0.05, 0.03, 0.0], "other_optical_frequencies_cm-1": [75, 78, 83, 93, 94, 100, 109, 126, 135, 137, 147, 164, 170, 173, 379, 413, 422, 422, 439, 453, 481, 490, 921, 927, 981, 992, 995, 1004, 1008, 1869, 1897, 1897, 1914, 1928, 1949, 1986], "highest_polar_longitudinal_frequency_cm-1": 2000}, "structure": {"cell": {"a": 8.761, "b": 5.343, "c": 6.832}, "sites": [["K", "4c", 0.188, 0.25, 0.1529], ["Si", "4c", 0.0463, 0.25, 0.6533], ["H", "4c", 0.3745, 0.25, 0.8051], ["H", "8d", 0.0794, 0.0408, 0.8033]], "relaxed_in": "r²SCAN", "starting_structure": "a measured one from the Crystallography Open Database"}, "ground_state": {"method": "r²SCAN", "program": "dft", "energy_above_hull_meV_per_atom": 40, "magnetic_order": "none"}, "notes_on_the_results": {"notes": ["Of the 3.03 that the ions add to the mean permittivity, 0.98 comes from the vibration at 131 cm⁻¹ (kinetic energy 53% Si and 43% K), 0.87 from that at 125 cm⁻¹ (53% Si and 43% K) and 0.39 from that at 147 cm⁻¹ (67% Si and 27% K). The polar vibrations' mean frequency, weighted by what each adds and taken over inverse squares, is 140 cm⁻¹. That leaves out those under 102 cm⁻¹, which together add only 0.06.", "The lowest optical vibration's kinetic energy is 80% K and 17% Si, and the highest one's 97% H.", "The structure's symmetry forbids piezoelectricity."]}, "run_times": {"this_property": ["r²SCAN DFPT Γ-point phonons, permittivity and Born charges with their ground state (20 atoms, 54 k-points, further k-points of its own for the field's response): 29 s on 16 vCPUs (AMD EPYC)."]}}